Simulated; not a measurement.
{"formula": "La2Pt4AgGa3", "space_group": "P-4m2", "property": "electric field gradients and quadrupole couplings", "method": {"name": "r²SCAN", "program": "our DFT code", "known_error": "In our tests on 74 crystals, 83 quadrupole couplings of various elements lay typically 10% from the measured ones, and within 25% four times in five, though small ones can be far off."}, "notes": ["The gradients are for atoms at rest. Vzz is the tensor's principal value of largest size. A coupling is the size of eQVzz/h, for the isotope's tabulated quadrupole moment Q (Stone, IAEA, INDC(NDS)-0833, 2021). A site's number counts its element's sites in the structure's order. The gradients are calculated with harder PAW data than usual, which can change the gradients at elements other than Pt by about a tenth.", "Spin–orbit coupling is left out, which can move the gradients at and beside Pt. In our tests it moved some heavy elements' by next to nothing, and Bi's in Bi₂Se₃ by over half."], "caution": "Some of these results are doubtful; see the notes after them.", "structure": {"cell": {"a": 4.167, "c": 11.368}, "sites": [["La", "2g", 0, 0.5, 0.252], ["Pt", "1a", 0, 0, 0], ["Pt", "1b", 0.5, 0.5, 0], ["Pt", "2g", 0, 0.5, 0.6545], ["Ag", "1c", 0.5, 0.5, 0.5], ["Ga", "1d", 0, 0, 0.5], ["Ga", "2g", 0, 0.5, 0.8745]], "relaxed_in": "r²SCAN", "starting_structure": "a calculated one from the Alexandria database"}, "values": {"sites": {"La": {"Vzz_1e21_V_per_m2": -5.65, "asymmetry": 0.85, "isotope": "139La", "quadrupole_coupling_size_MHz": 28.2, "highest_NQR_line_MHz": 5.57}, "Ag": {"Vzz_1e21_V_per_m2": null}, "Ga1": {"Vzz_1e21_V_per_m2": -5.06, "asymmetry": 0.0, "isotope": "69Ga", "quadrupole_coupling_size_MHz": 20.9, "highest_NQR_line_MHz": 10.5}, "Ga2": {"Vzz_1e21_V_per_m2": -4.53, "asymmetry": 0.06, "isotope": "69Ga", "quadrupole_coupling_size_MHz": 18.7, "highest_NQR_line_MHz": 9.38}}}, "ground_state": {"method": "r²SCAN", "program": "our DFT code", "energy_above_hull_meV_per_atom": 33, "magnetic_order": "none"}, "notes_on_the_results": {"notes": ["In 10²¹ V/m², Vzz comes out as +0.24 (asymmetry 0.00) at Ag. That isn't given as a value, since it changes much with the k-points.", "At Pt1, a coarser mesh of k-points changes the gradient by 24%.", "At Pt2, a coarser mesh of k-points changes the gradient by 9%.", "By Löwdin's projections, Pt1's d orbitals hold 8.96 electrons, and dxy + dx²−y² − (dxz + dyz)/2 − dz² is −0.07, with z along the axis of Vzz; Pt2's d orbitals hold 8.96 electrons, and dxy + dx²−y² − (dxz + dyz)/2 − dz² is −0.06, with z along the axis of Vzz; Pt3's d orbitals hold 9.05 electrons, and dxy + dx²−y² − (dxz + dyz)/2 − dz² is +0.04, with z along the axis of Vzz. These counts move charge from anions to cations, so they compare only between sites with like neighbours, and to about 0.03 electron. A positive imbalance makes Vzz more positive, but uneven p orbitals, which aren't counted, often outweigh it.", "The gradient at Pt1, Pt2 and Pt3 is what is left of large parts that cancel. In our repeats of gradients over 0.3 × 10²¹ V/m² that passed our other checks, our DFT code's and VASP's sizes differed by over a quarter at 3 of 36 sites of Pd and 12 of 55 of Pt.", "At La, Ga1 and Ga2, a coarser mesh of k-points may change the gradient by up to a quarter, or by 0.04 × 10²¹ V/m² where it is small.", "Where the asymmetry is near 1, Vzz's sign and axis say little."]}, "run_times": {"this_property": ["Our DFT code, r²SCAN single point with electric field gradients, 2 runs (10 atoms, 800 eV cutoff): 1.7 min (968 k-points) and 2.6 min (1,960 k-points) on 16 vCPUs (Intel Xeon).", "Our DFT code, r²SCAN single point (10 atoms, 432 k-points): 73 s on 4 vCPUs (Intel Xeon).", "Together these used 74 vCPU-minutes."]}}